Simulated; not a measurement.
{"formula": "K6Yb3P5S20", "space_group": "C2/c", "property": "a calculation that gave no result", "of": "relaxed structure and ground state", "method": {"name": "optB88-vdW", "program": "VASP 6.6.1", "in_general": "The crystal is relaxed with density functional theory in VASP, a plane-wave PAW code, using optB88-vdW, a nonlocal van der Waals functional, with spin. DFT starts from a learned potential's guess (PET-MAD or PET-OMat) where that lies near the starting structure, and from the starting structure too where the guess goes far. A few collinear magnetic orders are tried wherever a moment survives, and the relaxation keeps the starting symmetry unless such an order lowers it. All this is at 0 K, for perfectly ordered crystals, without zero-point energy, spin–orbit coupling or a Hubbard U. VASP gives the energies, forces and stresses, and our own optimiser moves the atoms and the cell, with the stress corrected for the finite cutoff."}, "notes": ["Its times may leave out other runs that it had begun."], "structure": {"relaxed_in": null, "starting_structure": "a measured one from the Crystallography Open Database", "before_relaxation": {"space_group": "C2/c", "cell": {"a": 27.12, "b": 12.551, "c": 25.193, "beta": 118.94}, "sites": [["K", "8f", 0.0308, 0.1786, 0.0217], ["K", "8f", 0.0686, 0.2107, 0.2303], ["K", "8f", 0.0722, 0.2054, 0.732], ["K", "8f", 0.1682, 0.3326, 0.577], ["K", "8f", 0.1779, 0.4018, 0.3624], ["K", "8f", 0.2178, 0.2899, 0.0736], ["Yb", "8f", 0.0141, 0.4903, 0.8775], ["Yb", "8f", 0.125, 0.0062, 0.4374], ["Yb", "8f", 0.2327, 0.0302, 0.2434], ["P", "8f", 0.0674, 0.2624, 0.4078], ["P", "8f", 0.0831, 0.2621, 0.9056], ["P", "8f", 0.1267, 0.4623, 0.69], ["P", "8f", 0.1697, 0.0006, 0.5947], ["P", "8f", 0.1773, 0.0278, 0.3362], ["S", "8f", 0.021, 0.1267, 0.3848], ["S", "8f", 0.0341, 0.1338, 0.8969], ["S", "8f", 0.0454, 0.356, 0.4604], ["S", "8f", 0.0503, 0.3509, 0.332], ["S", "8f", 0.0505, 0.3483, 0.8263], ["S", "8f", 0.0679, 0.3733, 0.6204], ["S", "8f", 0.0821, 0.4445, 0.2177], ["S", "8f", 0.0863, 0.3658, 0.9706], ["S", "8f", 0.0935, 0.0479, 0.5278], ["S", "8f", 0.0951, 0.0302, 0.3158], ["S", "8f", 0.1503, 0.2248, 0.4515], ["S", "8f", 0.1599, 0.2024, 0.9277], ["S", "8f", 0.163, 0.1311, 0.1393], ["S", "8f", 0.1736, 0.4496, 0.1634], ["S", "8f", 0.1819, 0.3695, 0.7601], ["S", "8f", 0.1911, 0.1003, 0.7954], ["S", "8f", 0.1958, 0.1628, 0.3013], ["S", "8f", 0.2087, 0.1166, 0.6585], ["S", "8f", 0.2154, 0.0325, 0.0523], ["S", "8f", 0.2264, 0.0249, 0.4279]]}}, "notes_on_the_results": {"notes": ["It was stopped before it finished."]}, "run_times": {"this_calculation": ["The learned potential PET-MAD, first guess at the structure, which DFT may not use (136 atoms): 44 s on 4 vCPUs (AMD EPYC).", "VASP, optB88-vdW single point, unfinished, 2 runs (136 atoms, 3 k-points, spin-polarised, light settings): 10 h each on 32 vCPUs.", "Together these used 640 vCPU-hours."]}}